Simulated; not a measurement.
{"formula": "AgPS2", "space_group": "R-3", "property": "spin–orbit splittings at the band edges", "method": {"name": "r²SCAN with spin–orbit coupling", "program": "dft", "known_error": "In our tests on 11 semiconductors with no atom heavier than tellurium, r²SCAN's split-off energies were typically 5% under the measured ones (in Carrier and Wei, arXiv:cond-mat/0403409), while its gaps are usually too narrow, and its spin splittings have had only one test against measurement (Sakano et al., arXiv:1205.3005)."}, "notes": ["The bands, and so the gap, were made self-consistent with spin–orbit coupling, with no atom moved.", "The crystal has an inversion, which with time reversal keeps every level twofold, so no band's spins are split.", "Coordinates of k are in the reciprocal axes of the conventional cell.", "The remaining notes are on the crystal's structure and ground state.", "r²SCAN puts Cu's and Ag's filled d levels too high, so such a compound's gap is typically 0.6 to 1.1 eV too narrow, and can close."], "caution": "The crystal's structure or ground state is in some doubt; see the notes after the results.", "values": {"r²SCAN_gap_without_the_coupling_eV": 2.03, "r²SCAN_gap_with_the_coupling_eV": 2.02, "valence_top_at": "zone-boundary point k = (0.5, 0.5, 0)", "conduction_bottom_at": "near k = (0, 0.42, 0.33)", "valence_spin_splitting_meV": 0, "valence_spin_splitting_coefficient_α_eV_Å": 0, "conduction_spin_splitting_meV": 0, "conduction_spin_splitting_coefficient_α_eV_Å": 0}, "structure": {"cell": {"a": 13.562, "c": 9.632}, "sites": [["Ag", "18f", 0.0061, 0.4163, 0.3172], ["P", "18f", 0.0421, 0.16, 0.2864], ["S", "18f", 0.0296, 0.444, 0.8322], ["S", "18f", 0.041, 0.1576, 0.8182]], "relaxed_in": "r²SCAN", "starting_structure": "a guess, made by putting other elements into another crystal's structure, and relaxing or resizing it with learned potentials"}, "ground_state": {"method": "r²SCAN", "program": "dft", "energy_above_hull_meV_per_atom": 68, "magnetic_order": "none"}, "notes_on_the_results": {"notes": ["Without the coupling, neither edge is a threefold level that lies clear of the other bands, so no split-off energy is given.", "The remaining notes are on the crystal's structure and ground state.", "Learned potentials relaxed some other structures of this formula and put them higher, and DFT didn't calculate them, so one may still be lower."]}, "run_times": {"this_property": ["r²SCAN+SOC single point with band energies (24 atoms, 3×3×3 k-mesh, with a search for the band edges over many further k-points): 15 s on 16 vCPUs (AMD EPYC)."]}}